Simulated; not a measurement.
{"pair": "K–Re", "atomic_numbers": [19, 75], "series": ["Short-range repulsion between K and another atom", "Short-range repulsion between Re and another atom"], "about": "The energy of two neutral atoms as they're pushed together, over that of the separate atoms in the same method. It sets how an ion scatters and slows in plasma etching, sputtering and implantation. Each value is that of the lowest electronic state found with the nuclei at rest. A real collision can be too fast to stay in that state, and can eject electrons, and in a solid the neighbours change the last few eV.", "method": "All-electron calculations in PySCF, spin-unrestricted, with scalar relativity (spin-free X2C), Gaussian nuclei, density fitting and no spin–orbit coupling. The basis is Dyall's uncontracted all-electron triple-zeta one, to which we added even-tempered diffuse functions, and d and f functions in its gaps. It has no counterpoise correction. Of the functionals, r²SCAN is the main one, and only ωB97M-V has a term for dispersion.", "search": "At each distance r²SCAN searched the spins and the numbers of filled σ, π, δ and φ orbitals, in the like double-zeta basis, with real orbitals and the symmetry C2v. It moved one electron at a time, tried the neighbouring distances' configurations and orbitals, and tried opposite spins on the two atoms. The other methods ranked up to twelve of its configurations within 2 eV of its lowest, in that basis. Its own lowest few and each of theirs were then run in the triple-zeta basis, where each method gives its lowest. They all start from r²SCAN's orbitals, so they can miss a state that it puts higher or lacks, as where Hartree–Fock would part the two spins further, or slide into another of the same symmetry. No solution's stability was tested, so one may be a saddle point, and too high. For each free atom, up to eight within 2 eV were run in every method. A d-block atom was also run from every high-spin filling of its s and d orbitals, and of their hybrids. Under about 100 eV, Hartree–Fock then made a like search of its own for the pair, and gives the lower of its two results. MP2 and CCSD(T) weren't run on that search's states.", "correlated_methods": "CCSD(T) is unrestricted MP2 in the triple-zeta basis, plus the difference between CCSD(T) and MP2 in the double-zeta one, without its highest empty orbitals. For the pair it's the lowest over the configurations that are lowest in r²SCAN, ωB97M-V or MP2. A run with an amplitude over 0.6 has broken down, and isn't counted, for the pair or for an atom. CCSD(T) also needs the same Hartree–Fock determinant in both bases. So under 100 eV it isn't given where a jump in the difference between their MP2 correlation energies suggests otherwise, as at about 0.2% of points. MP2 and CCSD(T) correlate the outer 36 of the 94 electrons, and are given only at distances where a gap still lies between those and the rest. In MP2 tests of four heavy pairs that freeze shallow shells, that raised the repulsion by up to 4% at 20 to 110 eV, and by up to 16% at a few eV.", "formulas": "ZBL, Kr–C and Molière aren't calculations of this pair. They're the general screened Coulomb formulas that simulators of sputtering and implantation use, with the last two on Firsov's screening length, as in SDTrimSP's manual (Mutzke et al., report IPP 2019-02).", "numerical_checks": "A sample of 89 pairs was searched again, about twice as widely. Atoms with open d shells are the hardest to search, and there is one such atom in 39 of those pairs, and two in 14. Of the sample's 1845 distances, the second search was over 0.05 eV lower at 5 (at worst by 0.08 eV, for Mg–La at 2.2 Å, or 4% of its energy of 2.11 eV), and the first at 4 (at worst by 0.12 eV, for Br–Zr at 2 Å, or 7.1% of its energy of -1.67 eV). At 24 test geometries of 12 pairs, a much finer grid, exact integrals on the same density, and dropping fewer nearly dependent functions each moved r²SCAN's repulsion by at most 0.004 eV, and at most 0.7%.", "lab_check": "This sort of pair hasn't been checked against measurements, which we have only for pairs of noble gases. Pairs of noble gases missed our check against 26 curves of 14 pairs, which were fitted to the scattering of fast beams between 1954 and 1974, and mostly come from one review (Leonas, Sov. Phys. Usp. 15, 266 (1973)). At the middles of those curves, from 0.4 to 78 eV, r²SCAN's closest approach is off by a mean 5.4% (the mark was 5%, the signed mean is +3.7% and the worst 13%), CCSD(T)'s by 5.4% and the ZBL formula's by 9.7%. In its changes between pairs, of a mean 0.61 Å, r²SCAN is off by 21% (the mark was a third), with the right sign in 219 of the 222 over 0.1 Å.", "doubts": ["All the methods lack spin–orbit coupling, which is strong in Re. In rough tests of six pairs with W, Pt, Pb or Bi (smeared r²SCAN without spin, in the double-zeta basis), it raised the repulsion by 8 to 48% at 2 to 5 eV, and moved it by up to 5% near 35 eV, and by at most 0.6% over 200 eV. So the last few eV are probably too low, and the free atom's spin needn't be the real one's.", "Some of these results are doubtful; see the notes after them."], "free_atoms_in_r²SCAN": {"K": {"spin": 1, "highest_filled_level_eV": -2.59}, "Re": {"spin": 5, "highest_filled_level_eV": -4.91}}, "energies_eV": [{"distance_Å": 0.3, "r²SCAN": 8181.1, "LDA": 8163.7, "PBE0": 8177.4, "ωB97M-V": 8181.4, "Hartree–Fock": 8186.8, "ZBL": 8889.9, "Kr–C": 8295.4, "Molière": 8803.3}, {"distance_Å": 0.35, "r²SCAN": 5469.3, "LDA": 5454.2, "PBE0": 5466.4, "ωB97M-V": 5469.9, "Hartree–Fock": 5475.6, "ZBL": 5967.1, "Kr–C": 5550.7, "Molière": 6162.0}, {"distance_Å": 0.4, "r²SCAN": 3766.4, "LDA": 3753.4, "PBE0": 3764.2, "ωB97M-V": 3767.1, "Hartree–Fock": 3772.7, "ZBL": 4144.8, "Kr–C": 3835.1, "Molière": 4448.0}, {"distance_Å": 0.45, "r²SCAN": 2643.1, "LDA": 2632.3, "PBE0": 2641.6, "ωB97M-V": 2643.7, "Hartree–Fock": 2648.6, "MP2": 2644.1, "CCSD(T)": 2645.2, "ZBL": 2959.0, "Kr–C": 2719.1, "Molière": 3281.9}, {"distance_Å": 0.5, "r²SCAN": 1898.5, "LDA": 1889.3, "PBE0": 1897.6, "ωB97M-V": 1899.2, "Hartree–Fock": 1904.0, "MP2": 1898.4, "CCSD(T)": 1899.8, "ZBL": 2160.2, "Kr–C": 1969.6, "Molière": 2460.9}, {"distance_Å": 0.6, "r²SCAN": 1049.9, "LDA": 1042.8, "PBE0": 1049.8, "ωB97M-V": 1050.9, "Hartree–Fock": 1056.5, "MP2": 1049.0, "CCSD(T)": 1051.0, "ZBL": 1213.0, "Kr–C": 1088.1, "Molière": 1431.6}, {"distance_Å": 0.7, "r²SCAN": 616.8, "LDA": 610.8, "PBE0": 617.0, "ωB97M-V": 617.9, "Hartree–Fock": 624.3, "MP2": 615.6, "CCSD(T)": 617.9, "ZBL": 717.9, "Kr–C": 633.7, "Molière": 859.4}, {"distance_Å": 0.8, "r²SCAN": 370.4, "LDA": 365.2, "PBE0": 370.7, "ωB97M-V": 371.6, "Hartree–Fock": 378.6, "MP2": 369.0, "CCSD(T)": 371.5, "ZBL": 441.7, "Kr–C": 383.7, "Molière": 527.3}, {"distance_Å": 0.9, "r²SCAN": 227.2, "LDA": 223.0, "PBE0": 227.7, "ωB97M-V": 228.6, "Hartree–Fock": 235.4, "MP2": 226.0, "CCSD(T)": 228.5, "ZBL": 280.2, "Kr–C": 239.1, "Molière": 328.8}, {"distance_Å": 1.0, "r²SCAN": 142.3, "LDA": 138.7, "PBE0": 142.9, "ωB97M-V": 144.0, "Hartree–Fock": 150.7, "MP2": 141.3, "CCSD(T)": 143.8, "ZBL": 182.3, "Kr–C": 152.2, "Molière": 207.6}, {"distance_Å": 1.1, "r²SCAN": 91.18, "LDA": 88.0, "PBE0": 91.75, "ωB97M-V": 92.8, "Hartree–Fock": 99.11, "MP2": 90.37, "CCSD(T)": 92.6, "ZBL": 121.2, "Kr–C": 98.41, "Molière": 132.4}, {"distance_Å": 1.2, "r²SCAN": 59.71, "LDA": 56.86, "PBE0": 60.23, "ωB97M-V": 61.22, "Hartree–Fock": 67.22, "MP2": 59.16, "CCSD(T)": 61.14, "ZBL": 82.12, "Kr–C": 64.45, "Molière": 85.16}, {"distance_Å": 1.3, "r²SCAN": 39.7, "LDA": 37.1, "PBE0": 40.17, "ωB97M-V": 41.08, "Hartree–Fock": 46.76, "MP2": 39.36, "CCSD(T)": 41.09, "ZBL": 56.65, "Kr–C": 42.61, "Molière": 55.15}, {"distance_Å": 1.4, "r²SCAN": 26.38, "LDA": 24.13, "PBE0": 26.83, "ωB97M-V": 27.59, "Hartree–Fock": 32.87, "MP2": 26.35, "CCSD(T)": 27.78, "ZBL": 39.7, "Kr–C": 28.4, "Molière": 35.93}, {"distance_Å": 1.5, "r²SCAN": 17.5, "LDA": 15.33, "PBE0": 17.83, "ωB97M-V": 18.42, "Hartree–Fock": 23.43, "MP2": 17.56, "CCSD(T)": 18.72, "ZBL": 28.24, "Kr–C": 19.04, "Molière": 23.53}, {"distance_Å": 1.6, "r²SCAN": 11.47, "LDA": 9.502, "PBE0": 11.79, "ωB97M-V": 12.3, "Hartree–Fock": 16.91, "MP2": 11.72, "CCSD(T)": 12.6, "ZBL": 20.36, "Kr–C": 12.84, "Molière": 15.48}, {"distance_Å": 1.8, "r²SCAN": 5.208, "LDA": 3.585, "PBE0": 5.498, "ωB97M-V": 5.859, "Hartree–Fock": 9.425, "MP2": 5.791, "CCSD(T)": 6.148, "ZBL": 10.96, "Kr–C": 5.907, "Molière": 6.772}, {"distance_Å": 2.0, "r²SCAN": 2.747, "LDA": 1.545, "PBE0": 3.008, "ωB97M-V": 3.316, "Hartree–Fock": 5.864, "MP2": 3.437, "CCSD(T)": 3.545, "ZBL": 6.139, "Kr–C": 2.755, "Molière": 3.0}, {"distance_Å": 2.2, "r²SCAN": 1.269, "LDA": 0.407, "PBE0": 1.533, "ωB97M-V": 1.77, "Hartree–Fock": 3.952, "MP2": 2.057, "CCSD(T)": 1.982, "ZBL": 3.546, "Kr–C": 1.298, "Molière": 1.343}, {"distance_Å": 2.4, "r²SCAN": 0.41, "LDA": -0.267, "PBE0": 0.671, "ωB97M-V": 0.877, "Hartree–Fock": 2.75, "MP2": 1.514, "CCSD(T)": 1.148, "ZBL": 2.098, "Kr–C": 0.617, "Molière": 0.606}, {"distance_Å": 2.6, "r²SCAN": -0.097, "LDA": -0.644, "PBE0": 0.16, "ωB97M-V": 0.359, "Hartree–Fock": 1.796, "MP2": 1.059, "CCSD(T)": 0.655, "ZBL": 1.264, "Kr–C": 0.295, "Molière": 0.275}, {"distance_Å": 2.8, "r²SCAN": -0.362, "LDA": -0.809, "PBE0": -0.108, "ωB97M-V": 0.096, "Hartree–Fock": 1.124, "MP2": 0.481, "CCSD(T)": 0.394, "ZBL": 0.772, "Kr–C": 0.142, "Molière": 0.126}], "closest_approach": {"about": "The turning point of a head-on collision with that energy in the centre-of-mass frame, by interpolating each method's energies.", "values": [{"energy_eV": 1, "distance_Å": {"r²SCAN": 2.252, "LDA": 2.082, "PBE0": 2.311, "ωB97M-V": 2.365, "MP2": 2.622, "CCSD(T)": 2.449, "ZBL": 2.694, "Kr–C": 2.27, "Molière": 2.274}, "formulas'_errors_in_%_of_r²SCAN's_distance": {"ZBL": 19.6, "Kr–C": 0.8, "Molière": 1.0}, "of_the_methods_but_Hartree–Fock": {"spread_in_%_of_r²SCAN's_distance": 23.9, "against_ZBL": "all stop the atoms closer together"}}, {"energy_eV": 3, "distance_Å": {"r²SCAN": 1.974, "LDA": 1.842, "PBE0": 2.001, "ωB97M-V": 2.033, "Hartree–Fock": 2.354, "MP2": 2.05, "CCSD(T)": 2.058, "ZBL": 2.263, "Kr–C": 1.977, "Molière": 2.0}, "formulas'_errors_in_%_of_r²SCAN's_distance": {"ZBL": 14.7, "Kr–C": 0.2, "Molière": 1.3}, "of_the_methods_but_Hartree–Fock": {"spread_in_%_of_r²SCAN's_distance": 10.9, "against_ZBL": "all stop the atoms closer together"}}, {"energy_eV": 10, "distance_Å": {"r²SCAN": 1.633, "LDA": 1.589, "PBE0": 1.641, "ωB97M-V": 1.653, "Hartree–Fock": 1.778, "MP2": 1.642, "CCSD(T)": 1.661, "ZBL": 1.831, "Kr–C": 1.664, "Molière": 1.705}, "formulas'_errors_in_%_of_r²SCAN's_distance": {"ZBL": 12.1, "Kr–C": 1.9, "Molière": 4.4}, "of_the_methods_but_Hartree–Fock": {"spread_in_%_of_r²SCAN's_distance": 4.4, "against_ZBL": "all stop the atoms closer together"}}, {"energy_eV": 30, "distance_Å": {"r²SCAN": 1.369, "LDA": 1.35, "PBE0": 1.372, "ωB97M-V": 1.379, "Hartree–Fock": 1.427, "MP2": 1.368, "CCSD(T)": 1.38, "ZBL": 1.482, "Kr–C": 1.386, "Molière": 1.442}, "formulas'_errors_in_%_of_r²SCAN's_distance": {"ZBL": 8.3, "Kr–C": 1.3, "Molière": 5.4}, "of_the_methods_but_Hartree–Fock": {"spread_in_%_of_r²SCAN's_distance": 2.2, "against_ZBL": "all stop the atoms closer together"}}, {"energy_eV": 100, "distance_Å": {"r²SCAN": 1.079, "LDA": 1.071, "PBE0": 1.08, "ωB97M-V": 1.083, "Hartree–Fock": 1.098, "MP2": 1.077, "CCSD(T)": 1.082, "ZBL": 1.149, "Kr–C": 1.096, "Molière": 1.163}, "formulas'_errors_in_%_of_r²SCAN's_distance": {"ZBL": 6.5, "Kr–C": 1.6, "Molière": 7.8}, "of_the_methods_but_Hartree–Fock": {"spread_in_%_of_r²SCAN's_distance": 1.0, "against_ZBL": "all stop the atoms closer together"}}, {"energy_eV": 300, "distance_Å": {"r²SCAN": 0.843, "LDA": 0.839, "PBE0": 0.843, "ωB97M-V": 0.843, "Hartree–Fock": 0.848, "MP2": 0.842, "CCSD(T)": 0.843, "ZBL": 0.885, "Kr–C": 0.851, "Molière": 0.92}, "formulas'_errors_in_%_of_r²SCAN's_distance": {"ZBL": 5.0, "Kr–C": 1.0, "Molière": 9.1}, "of_the_methods_but_Hartree–Fock": {"spread_in_%_of_r²SCAN's_distance": 0.5, "against_ZBL": "all stop the atoms closer together"}}, {"energy_eV": 1000, "distance_Å": {"r²SCAN": 0.609, "LDA": 0.608, "PBE0": 0.609, "ωB97M-V": 0.609, "Hartree–Fock": 0.61, "MP2": 0.609, "CCSD(T)": 0.609, "ZBL": 0.636, "Kr–C": 0.615, "Molière": 0.67}, "formulas'_errors_in_%_of_r²SCAN's_distance": {"ZBL": 4.4, "Kr–C": 1.0, "Molière": 10.0}, "of_the_methods_but_Hartree–Fock": {"spread_in_%_of_r²SCAN's_distance": 0.2, "against_ZBL": "all stop the atoms closer together"}}, {"energy_eV": 3000, "distance_Å": {"r²SCAN": 0.4318, "LDA": 0.4312, "PBE0": 0.4317, "ωB97M-V": 0.4318, "Hartree–Fock": 0.432, "ZBL": 0.4479, "Kr–C": 0.4354, "Molière": 0.4653}, "formulas'_errors_in_%_of_r²SCAN's_distance": {"ZBL": 3.7, "Kr–C": 0.8, "Molière": 7.8}, "of_the_methods_but_Hartree–Fock": {"spread_in_%_of_r²SCAN's_distance": 0.1, "against_ZBL": "all stop the atoms closer together"}}]}, "momentum_transfer_cross_section": {"about": "The classical scattering integral of 1 − cos θ over the impact area, at that energy in the centre-of-mass frame, by our own quadrature. A calculated curve counts only where it's positive, so the pair's attraction is left out. The nuclear stopping is the energy that the moving atom loses to one at rest, integrated over the impact area, and so is that area times half its loss in a head-on collision. It's for the elements' mean masses, and leaves out electronic stopping.", "values": [{"energy_eV": 100, "area_Å²": {"r²SCAN": 4.24, "LDA": 4.17, "PBE0": 4.25, "ωB97M-V": 4.27, "MP2": 4.2, "CCSD(T)": 4.26, "ZBL": 4.83, "Kr–C": 4.36, "Molière": 4.84}, "formulas'_errors_in_%_of_r²SCAN's_area": {"ZBL": 14.1, "Kr–C": 3.0, "Molière": 14.4}, "nuclear_stopping": {"K on Re": {"energy_in_the_laboratory_eV": 121, "eV_Å²": {"r²SCAN": 147.0, "ZBL": 168.0}}, "Re on K": {"energy_in_the_laboratory_eV": 576, "eV_Å²": {"r²SCAN": 700.0, "ZBL": 799.0}}}}, {"energy_eV": 300, "area_Å²": {"r²SCAN": 2.64, "LDA": 2.62, "PBE0": 2.64, "ωB97M-V": 2.65, "MP2": 2.63, "CCSD(T)": 2.65, "ZBL": 2.94, "Kr–C": 2.71, "Molière": 3.12}, "formulas'_errors_in_%_of_r²SCAN's_area": {"ZBL": 11.2, "Kr–C": 2.7, "Molière": 18.3}, "nuclear_stopping": {"K on Re": {"energy_in_the_laboratory_eV": 363, "eV_Å²": {"r²SCAN": 275.0, "ZBL": 306.0}}, "Re on K": {"energy_in_the_laboratory_eV": 1729, "eV_Å²": {"r²SCAN": 1310.0, "ZBL": 1460.0}}}}, {"energy_eV": 1000, "area_Å²": {"r²SCAN": 1.45, "LDA": 1.44, "PBE0": 1.45, "ωB97M-V": 1.45, "MP2": 1.44, "CCSD(T)": 1.45, "ZBL": 1.57, "Kr–C": 1.47, "Molière": 1.74}, "formulas'_errors_in_%_of_r²SCAN's_area": {"ZBL": 8.9, "Kr–C": 1.7, "Molière": 20.5}, "nuclear_stopping": {"K on Re": {"energy_in_the_laboratory_eV": 1210, "eV_Å²": {"r²SCAN": 502.0, "ZBL": 547.0}}, "Re on K": {"energy_in_the_laboratory_eV": 5763, "eV_Å²": {"r²SCAN": 2390.0, "ZBL": 2600.0}}}}, {"energy_eV": 3000, "area_Å²": {"r²SCAN": 0.752, "LDA": 0.75, "PBE0": 0.752, "ωB97M-V": 0.752, "ZBL": 0.816, "Kr–C": 0.768, "Molière": 0.9}, "formulas'_errors_in_%_of_r²SCAN's_area": {"ZBL": 8.4, "Kr–C": 2.1, "Molière": 19.6}, "nuclear_stopping": {"K on Re": {"energy_in_the_laboratory_eV": 3630, "eV_Å²": {"r²SCAN": 783.0, "ZBL": 849.0}}, "Re on K": {"energy_in_the_laboratory_eV": 17288, "eV_Å²": {"r²SCAN": 3730.0, "ZBL": 4050.0}}}}]}, "electronic_states": {"about": "In r²SCAN. The screening is the energy as a share of the bare nuclei's repulsion. The spin is the excess of electrons with one spin over those with the other, or 2S. Where S² is well over S(S + 1), the determinant mixes several spin states, and its spin needn't be the true ground state's. Other methods' spins are given where their lowest configuration's differs. A dipole is positive if the second atom's end is. The next configuration's energy is over the lowest's, and is given only where one that was run lies within 1 eV. It has to differ in its numbers of σ, π, δ or φ electrons, or of doubly filled orbitals.", "values": [{"distance_Å": 0.3, "screening": 0.12, "electrons": "34 σ, 40 π, 16 δ, 4 φ", "spin": 0, "S²": 0.0, "highest_filled_level_eV": -5.83, "dipole_D": -3.35, "starts_tried": 5}, {"distance_Å": 0.35, "screening": 0.0933, "electrons": "34 σ, 40 π, 16 δ, 4 φ", "spin": 0, "S²": 0.0, "highest_filled_level_eV": -6.7, "dipole_D": -1.95, "starts_tried": 7}, {"distance_Å": 0.4, "screening": 0.0734, "electrons": "34 σ, 40 π, 16 δ, 4 φ", "spin": 0, "S²": 0.0, "highest_filled_level_eV": -6.46, "dipole_D": -1.61, "starts_tried": 6}, {"distance_Å": 0.45, "screening": 0.058, "electrons": "34 σ, 40 π, 16 δ, 4 φ", "spin": 0, "S²": 0.0, "highest_filled_level_eV": -6.43, "dipole_D": -1.73, "starts_tried": 5}, {"distance_Å": 0.5, "screening": 0.0463, "electrons": "34 σ, 40 π, 16 δ, 4 φ", "spin": 0, "S²": 0.0, "highest_filled_level_eV": -6.54, "dipole_D": -1.74, "starts_tried": 5}, {"distance_Å": 0.6, "screening": 0.0307, "electrons": "34 σ, 40 π, 16 δ, 4 φ", "spin": 0, "S²": 0.0, "highest_filled_level_eV": -6.57, "dipole_D": -1.15, "starts_tried": 5}, {"distance_Å": 0.7, "screening": 0.021, "electrons": "34 σ, 40 π, 16 δ, 4 φ", "spin": 0, "S²": 0.0, "highest_filled_level_eV": -6.62, "dipole_D": 0.4, "starts_tried": 6}, {"distance_Å": 0.8, "screening": 0.0144, "electrons": "34 σ, 40 π, 16 δ, 4 φ", "spin": 0, "S²": 0.0, "highest_filled_level_eV": -5.8, "dipole_D": 2.08, "starts_tried": 9}, {"distance_Å": 0.9, "screening": 0.00997, "electrons": "35 σ, 39 π, 16 δ, 4 φ", "spin": 2, "S²": 2.01, "highest_filled_level_eV": -5.05, "dipole_D": 0.1, "spin_in_other_methods": {"ωB97M-V": 0, "Hartree–Fock": 0, "CCSD(T)": 0}, "next_configuration_eV": 0.37, "starts_tried": 15}, {"distance_Å": 1.0, "screening": 0.00693, "electrons": "36 σ, 38 π, 16 δ, 4 φ", "spin": 2, "S²": 2.01, "highest_filled_level_eV": -5.56, "dipole_D": 0.01, "starts_tried": 15}, {"distance_Å": 1.1, "screening": 0.00489, "electrons": "36 σ, 38 π, 16 δ, 4 φ", "spin": 2, "S²": 2.01, "highest_filled_level_eV": -5.19, "dipole_D": 0.49, "starts_tried": 17}, {"distance_Å": 1.2, "screening": 0.00349, "electrons": "36 σ, 38 π, 16 δ, 4 φ", "spin": 2, "S²": 2.01, "highest_filled_level_eV": -4.57, "dipole_D": 0.45, "next_configuration_eV": 0.88, "starts_tried": 19}, {"distance_Å": 1.3, "screening": 0.00252, "electrons": "36 σ, 38 π, 16 δ, 4 φ", "spin": 2, "S²": 2.01, "highest_filled_level_eV": -3.86, "dipole_D": 0.12, "next_configuration_eV": 0.19, "starts_tried": 18}, {"distance_Å": 1.4, "screening": 0.0018, "electrons": "36 σ, 39 π, 15 δ, 4 φ", "spin": 2, "S²": 2.01, "highest_filled_level_eV": -3.76, "dipole_D": -0.37, "next_configuration_eV": 0.38, "starts_tried": 20}, {"distance_Å": 1.5, "screening": 0.00128, "electrons": "36 σ, 40 π, 14 δ, 4 φ", "spin": 0, "S²": 1.01, "highest_filled_level_eV": -3.94, "dipole_D": -1.03, "spin_in_other_methods": {"LDA": 2, "PBE0": 2, "ωB97M-V": 2, "Hartree–Fock": 2, "MP2": 2, "CCSD(T)": 2}, "next_configuration_eV": 0.04, "starts_tried": 19}, {"distance_Å": 1.6, "screening": 0.000894, "electrons": "36 σ, 40 π, 14 δ, 4 φ", "spin": 0, "S²": 1.01, "highest_filled_level_eV": -3.82, "dipole_D": -1.75, "spin_in_other_methods": {"LDA": 2, "PBE0": 2, "ωB97M-V": 2, "Hartree–Fock": 2, "MP2": 2, "CCSD(T)": 2}, "next_configuration_eV": 0.33, "starts_tried": 20}, {"distance_Å": 1.8, "screening": 0.000457, "electrons": "36 σ, 40 π, 14 δ, 4 φ", "spin": 0, "S²": 1.01, "highest_filled_level_eV": -3.73, "dipole_D": -3.22, "spin_in_other_methods": {"LDA": 2, "PBE0": 2, "ωB97M-V": 2, "Hartree–Fock": 4, "MP2": 2, "CCSD(T)": 2}, "next_configuration_eV": 0.53, "starts_tried": 24}, {"distance_Å": 2.0, "screening": 0.000268, "electrons": "37 σ, 39 π, 14 δ, 4 φ", "spin": 4, "S²": 6.06, "highest_filled_level_eV": -3.45, "dipole_D": -5.78, "spin_in_other_methods": {"LDA": 2}, "next_configuration_eV": 0.12, "starts_tried": 25}, {"distance_Å": 2.2, "screening": 0.000136, "electrons": "37 σ, 39 π, 14 δ, 4 φ", "spin": 4, "S²": 6.08, "highest_filled_level_eV": -3.13, "dipole_D": -6.14, "next_configuration_eV": 0.42, "starts_tried": 19}, {"distance_Å": 2.4, "screening": 4.79e-05, "electrons": "37 σ, 39 π, 14 δ, 4 φ", "spin": 4, "S²": 6.08, "highest_filled_level_eV": -2.78, "dipole_D": -6.49, "spin_in_other_methods": {"Hartree–Fock": 6}, "next_configuration_eV": 0.46, "starts_tried": 17}, {"distance_Å": 2.6, "screening": -1.22e-05, "electrons": "37 σ, 39 π, 14 δ, 4 φ", "spin": 4, "S²": 6.11, "highest_filled_level_eV": -2.46, "dipole_D": -6.81, "spin_in_other_methods": {"Hartree–Fock": 6, "MP2": 6}, "next_configuration_eV": 0.31, "starts_tried": 22}, {"distance_Å": 2.8, "screening": -4.94e-05, "electrons": "37 σ, 39 π, 14 δ, 4 φ", "spin": 4, "S²": 6.15, "highest_filled_level_eV": -2.21, "dipole_D": -7.16, "spin_in_other_methods": {"Hartree–Fock": 6, "MP2": 6}, "next_configuration_eV": 0.23, "starts_tried": 22}]}, "convergence_with_the_basis": [{"distance_Å": 0.45, "r²SCAN_eV": {"double_zeta": 2667.7, "triple_zeta": 2643.1, "quadruple_zeta": 2640.0}, "triple_over_quadruple_in_%": 0.1}, {"distance_Å": 0.8, "r²SCAN_eV": {"double_zeta": 379.2, "triple_zeta": 370.4, "quadruple_zeta": 369.2}, "triple_over_quadruple_in_%": 0.3}, {"distance_Å": 1.4, "r²SCAN_eV": {"double_zeta": 27.44, "triple_zeta": 26.38, "quadruple_zeta": 26.14}, "triple_over_quadruple_in_%": 0.9}, {"distance_Å": 2.0, "r²SCAN_eV": {"double_zeta": 2.891, "triple_zeta": 2.747, "quadruple_zeta": 2.713}, "triple_over_quadruple_in_%": 1.3}], "against_VASP": {"about": "How close VASP's PAW files can come. These are other runs than those above: r²SCAN without spin and with Fermi smearing of 0.3 eV, for the pair and its atoms, so that both codes treat spin and occupations alike. The values are free energies. VASP had its PBE-made files, a cubic box of 11 Å and the stated cutoff. Its error is against PySCF with all electrons, and includes those of its frozen cores, its overlapping spheres, its cutoff and its box, and that of PySCF's basis. The box's reached 3.5% in tests with Cs, at 3 eV. VASP's error is given as a percentage only where the all-electron repulsion is over 3 eV. A null is a run that didn't converge or finish, as VASP's may not where its spheres overlap far.", "values": [{"distance_Å": 1.0, "all_electrons_eV": 139.6, "VASP_eV": {"K_pv and Re at 400 eV": 87.93, "K_sv and Re_pv at 400 eV": 154.8, "K_sv_GW and Re_sv_GW at 900 eV": 157.1}, "error_in_%": {"K_pv and Re at 400 eV": -37.0, "K_sv and Re_pv at 400 eV": 10.9, "K_sv_GW and Re_sv_GW at 900 eV": 12.5}}, {"distance_Å": 1.1, "all_electrons_eV": 88.5, "VASP_eV": {"K_pv and Re at 400 eV": 58.9, "K_sv and Re_pv at 400 eV": 106.3, "K_sv_GW and Re_sv_GW at 900 eV": 100.7}, "error_in_%": {"K_pv and Re at 400 eV": -33.4, "K_sv and Re_pv at 400 eV": 20.1, "K_sv_GW and Re_sv_GW at 900 eV": 13.8}}, {"distance_Å": 1.2, "all_electrons_eV": 56.97, "VASP_eV": {"K_pv and Re at 400 eV": 39.26, "K_sv and Re_pv at 400 eV": 72.05, "K_sv_GW and Re_sv_GW at 900 eV": 63.9}, "error_in_%": {"K_pv and Re at 400 eV": -31.1, "K_sv and Re_pv at 400 eV": 26.5, "K_sv_GW and Re_sv_GW at 900 eV": 12.2}}, {"distance_Å": 1.3, "all_electrons_eV": 36.74, "VASP_eV": {"K_pv and Re at 400 eV": 26.0, "K_sv and Re_pv at 400 eV": 47.61, "K_sv_GW and Re_sv_GW at 900 eV": 40.16}, "error_in_%": {"K_pv and Re at 400 eV": -29.2, "K_sv and Re_pv at 400 eV": 29.6, "K_sv_GW and Re_sv_GW at 900 eV": 9.3}}, {"distance_Å": 1.4, "all_electrons_eV": 23.4, "VASP_eV": {"K_pv and Re at 400 eV": 17.14, "K_sv and Re_pv at 400 eV": 30.36, "K_sv_GW and Re_sv_GW at 900 eV": 24.88}, "error_in_%": {"K_pv and Re at 400 eV": -26.8, "K_sv and Re_pv at 400 eV": 29.7, "K_sv_GW and Re_sv_GW at 900 eV": 6.3}}, {"distance_Å": 1.5, "all_electrons_eV": 14.57, "VASP_eV": {"K_pv and Re at 400 eV": 11.17, "K_sv and Re_pv at 400 eV": 18.6, "K_sv_GW and Re_sv_GW at 900 eV": 15.12}, "error_in_%": {"K_pv and Re at 400 eV": -23.3, "K_sv and Re_pv at 400 eV": 27.7, "K_sv_GW and Re_sv_GW at 900 eV": 3.7}}, {"distance_Å": 1.6, "all_electrons_eV": 8.771, "VASP_eV": {"K_pv and Re at 400 eV": 7.149, "K_sv and Re_pv at 400 eV": 10.96, "K_sv_GW and Re_sv_GW at 900 eV": 8.955}, "error_in_%": {"K_pv and Re at 400 eV": -18.5, "K_sv and Re_pv at 400 eV": 24.9, "K_sv_GW and Re_sv_GW at 900 eV": 2.1}}, {"distance_Å": 1.8, "all_electrons_eV": 2.692, "VASP_eV": {"K_pv and Re at 400 eV": 2.659, "K_sv and Re_pv at 400 eV": 3.342, "K_sv_GW and Re_sv_GW at 900 eV": 2.743}}, {"distance_Å": 2.0, "all_electrons_eV": 0.38, "VASP_eV": {"K_pv and Re at 400 eV": 0.672, "K_sv and Re_pv at 400 eV": 0.653, "K_sv_GW and Re_sv_GW at 900 eV": 0.423}}, {"distance_Å": 2.2, "all_electrons_eV": -0.547, "VASP_eV": {"K_pv and Re at 400 eV": -0.299, "K_sv and Re_pv at 400 eV": -0.408, "K_sv_GW and Re_sv_GW at 900 eV": -0.51}}]}, "notes_on_the_results": {"doubts": ["At 2.4, 2.6, 2.8 Å a coupled-cluster amplitude is over 0.25, so one determinant describes the pair poorly, and MP2 and CCSD(T) are less sure there."]}, "run_times": ["a free atom's levels in PySCF, in r²SCAN and then Hartree–Fock, to choose its frozen core, 2 runs (1 atoms): 3 to 19 s each on 16 vCPUs (AMD EPYC).", "all-electron runs of a free atom in PySCF: a search of its configurations in r²SCAN, and then LDA, PBE0, ωB97M-V, Hartree–Fock, MP2 and CCSD(T), 2 runs (1 atoms): 12 to 233 s each on 16 vCPUs (AMD EPYC).", "all-electron runs of the pair at each distance in PySCF: a search of its configurations in r²SCAN, and then LDA, PBE0, ωB97M-V, Hartree–Fock, MP2 and CCSD(T) (2 atoms): 9,250 s on 32 vCPUs (AMD EPYC).", "a search of the pair's configurations, in all-electron Hartree–Fock in PySCF (2 atoms): 3,951 s on 16 vCPUs (AMD EPYC).", "all-electron runs of a free atom in PySCF, from each high-spin filling of its s and d orbitals: r²SCAN, LDA, PBE0, ωB97M-V, Hartree–Fock, MP2 and CCSD(T) (1 atoms): 267 s on 16 vCPUs (Intel Xeon).", "all-electron r²SCAN single points without spin in PySCF, of the pair and its atoms (2 atoms): 201 s on 16 vCPUs (AMD EPYC)."]}